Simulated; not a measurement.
{"subject": "Segregation of O to the coincidence interface of Ru(0001) with TiN(001)", "series": ["Guests at the coincidence interface of Ru(0001) with TiN(001), in which the guest changes", "O at the interfaces of Ru (hcp), in which the other material or the faces that meet changes"], "method": "Plane-wave PAW r²SCAN, at a cutoff of 540 eV, with no spin–orbit coupling, zero-point energy or entropy. The periodic cell has 184 sites and one guest for every 1.01 nm² of the interface, 9.8 Å from its images. Its size is fixed, and its second interface, whose atoms are held, is 12.9 Å away across the Ru. The learned potential PET-MAD proposed forms at the interface from 112 starts. r²SCAN relaxed 9 of those forms, mostly the likeliest to be lowest. The perfect crystal, in a cell of 96 sites, was searched likewise. The starts had the guest both on sites and in holes, and an atom that it replaces goes to the perfect crystal. A guest beside a vacancy wasn't tried, and a large one may lie lower there. Nor was it tried on the sites of the TiN or inside that, where it may lie lower. Relaxations ran to 0.015 eV/Å, looser than the program's default, on 4 k-points with a Gaussian smearing of 0.25 eV. Each energy is a single point on 26 k-points, at a smearing of 0.15 eV, with a search for lower electronic states, extrapolated to no smearing. In those the program solves a few k-points and interpolates to the rest, which isn't its default, and the search's trials take a coarser mesh. The other cells' meshes are about as dense. The other methods are such single points on r²SCAN's lowest structures, scaled to their own volume of Ru: PBEsol (510 eV, lengths × 0.9954) and RPBE (510 eV, lengths × 1.0116). Neighbours are an element's atoms up to 1.25 times as far as its nearest. A segregation energy is a form's energy less that of the guest's lowest form in the perfect crystal, so a negative one means that the interface binds it. Whether the guest would dissolve or precipitate isn't tested.", "known_errors": "In our tests on 6 cases at interfaces, twice the area moved the lowest segregation energy by 0.04 eV on average (8% of the mean size, and at most 0.11 eV), and the change in the work of separation by 0.07 eV on average (8% of the mean size, and at most 0.18 eV). Harder searches on other potentials found a form over 0.05 eV lower, in the bulk or at the interface, in none of 20 random cases, and on the faces in 4 of 20. None of those tests had a compound wire or SiO2. ", "lab_check": "Too few measurements could be compared to pass or fail our segregation energies at interfaces. Against the only one, a loosely measured enthalpy at Al's interface with Al₂O₃, r²SCAN bound the guest too weakly, by 57% of the measured size.", "clean_interface": {"method": "r²SCAN", "surface_cells_of_wire_and_partner": [16, 11], "angle_between_their_shortest_lattice_vectors_deg": 4.3, "wire_strain_percent": 0, "partner_principal_strains_percent": [3.1, -0.2], "wire_thickness_A": 12.9, "partner_thickness_A": 8.6, "wire_atoms_in_a_full_layer": 16, "wire_atoms_added_at_the_interface": 0, "wires_outer_layers": [{"atoms": 16, "spacing_from_the_partners_first_layer_A": 2.24}], "pairs_across_the_interface": {"Ru-N": {"shortest_A": 2.16, "within_2.6_A": {"pairs_per_nm2": 9.9, "mean_A": 2.26}}, "Ru-Ti": {"shortest_A": 2.44, "within_3.67_A": {"pairs_per_nm2": 48.4, "mean_A": 3.01}}}, "work_of_separation_J_m2": 2.11, "work_of_parting_one_layer_within_the_wire_J_m2": 4.99, "found_by": "learned potentials' searches over translations and the number of the wire's atoms, with the lowest forms relaxed in r²SCAN. The orientation and termination were chosen, and the interface was kept sharp."}, "in_the_perfect_crystal": [{"form": "interstitial", "r²SCAN": {"nearest_site_of_the_clean_cell_A": 1.49, "guest_to_neighbours_A": {"Ru": [1.87, 1.9, 1.91, 1.91]}, "guest_Voronoi_volume_A3": 9.8, "largest_move_of_the_host_A": 0.38, "guest_Bader_charge_e": -0.98}}, {"form": "in place of Ru", "r²SCAN": {"site_without_the_guest": {"neighbours": "12 Ru at a mean 2.67 Å", "Voronoi_volume_A3": 13.5}, "guest_off_that_site_A": 1.0, "guest_to_neighbours_A": {"Ru": [1.97, 1.97, 1.97]}, "guest_Voronoi_volume_A3": 13.0, "largest_move_of_the_host_A": 0.05, "guest_Bader_charge_e": -0.89, "above_the_lowest_eV": 0.29}}], "at_the_interface": [{"form": "in place of Ru, 0.8 Å from the plane", "such_places_per_nm2": 0.99, "r²SCAN": {"site_without_the_guest": {"neighbours": "1 Ti at a mean 2.44 Å, 9 Ru at a mean 2.61 Å and 4 N at a mean 3.31 Å", "Voronoi_volume_A3": 13.2}, "guest_off_that_site_A": 1.03, "guest_to_neighbours_A": {"Ti": [1.88], "Ru": [2.04, 2.1], "N": [2.59, 2.72, 3.21]}, "guest_Voronoi_volume_A3": 12.2, "largest_move_of_the_host_A": 0.21, "guest_Bader_charge_e": -1.07, "segregation_energy_eV": -2.33}}, {"form": "in place of Ru, 0.8 Å from the plane", "such_places_per_nm2": 0.99, "r²SCAN": {"site_without_the_guest": {"neighbours": "1 Ti at a mean 2.45 Å, 9 Ru at a mean 2.61 Å and 4 N at a mean 3.31 Å", "Voronoi_volume_A3": 13.2}, "guest_off_that_site_A": 0.95, "guest_to_neighbours_A": {"Ti": [1.87], "Ru": [2.05, 2.07]}, "guest_Voronoi_volume_A3": 12.5, "largest_move_of_the_host_A": 0.19, "guest_Bader_charge_e": -1.05, "segregation_energy_eV": -2.27}}, {"form": "in place of Ru, 0.8 Å from the plane", "such_places_per_nm2": 0.99, "r²SCAN": {"site_without_the_guest": {"neighbours": "9 Ru at a mean 2.63 Å, 1 Ti at a mean 2.51 Å and 3 N at a mean 3.18 Å", "Voronoi_volume_A3": 13.4}, "guest_off_that_site_A": 1.08, "guest_to_neighbours_A": {"Ti": [1.88], "Ru": [2.04, 2.04]}, "guest_Voronoi_volume_A3": 12.7, "largest_move_of_the_host_A": 0.2, "guest_Bader_charge_e": -1.06, "segregation_energy_eV": -2.17}}, {"form": "interstitial, 0.6 Å from the plane", "such_places_per_nm2": 0.99, "r²SCAN": {"nearest_site_of_the_clean_cell_A": 1.49, "guest_to_neighbours_A": {"Ti": [1.91], "Ru": [1.94, 1.96, 1.97]}, "guest_Voronoi_volume_A3": 10.0, "largest_move_of_the_host_A": 0.46, "guest_Bader_charge_e": -1.08, "segregation_energy_eV": -2.09}}, {"form": "in place of Ru, 0.8 Å from the plane", "such_places_per_nm2": 0.99, "r²SCAN": {"site_without_the_guest": {"neighbours": "1 Ti at a mean 2.52 Å, 9 Ru at a mean 2.63 Å and 3 N at a mean 3.14 Å", "Voronoi_volume_A3": 13.4}, "guest_off_that_site_A": 1.11, "guest_to_neighbours_A": {"Ti": [1.91], "Ru": [2.02, 2.07]}, "guest_Voronoi_volume_A3": 12.7, "largest_move_of_the_host_A": 0.2, "guest_Bader_charge_e": -1.06, "segregation_energy_eV": -2.06}}, {"form": "in place of Ru, 0.8 Å from the plane", "such_places_per_nm2": 0.99, "r²SCAN": {"site_without_the_guest": {"neighbours": "1 N at a mean 2.49 Å, 9 Ru at a mean 2.67 Å and 2 Ti at a mean 2.83 Å", "Voronoi_volume_A3": 13.4}, "guest_off_that_site_A": 1.21, "guest_to_neighbours_A": {"Ti": [1.88], "Ru": [1.99, 2.03]}, "guest_Voronoi_volume_A3": 12.6, "largest_move_of_the_host_A": 0.6, "guest_Bader_charge_e": -1.05, "segregation_energy_eV": -1.84}}, {"form": "in place of Ru, 4.3 Å from the plane (the tightest site)", "such_places_per_nm2": 0.99, "r²SCAN": {"site_without_the_guest": {"neighbours": "12 Ru at a mean 2.65 Å", "Voronoi_volume_A3": 13.1}, "guest_off_that_site_A": 0.88, "guest_to_neighbours_A": {"Ru": [1.97, 1.98, 1.98]}, "guest_Voronoi_volume_A3": 12.4, "largest_move_of_the_host_A": 0.26, "guest_Bader_charge_e": -0.9, "segregation_energy_eV": -0.84}}], "lowest_form": {"segregation_energy_eV": {"r²SCAN": -2.33, "PBEsol": -2.26, "RPBE": -2.22}, "agreement": "The methods agree on the sign. In r²SCAN, PBEsol and RPBE the interface binds the guest. They span 0.11 eV, or 5% of the largest."}, "cohesion": {"method": "The cell is parted between its two materials by 13 Å of vacuum, with a dipole correction, and relaxed. The change in the work of separation is the guest's energy on the faces less that in its lowest form at the interface (Rice and Wang's measure), so a positive one strengthens it and a negative one embrittles it. This is ideal brittle parting, with no plasticity, and it matters only as far as the guest gathers there. r²SCAN relaxed 5 of the potential's forms on the faces. The two materials stay joined at the cell's second interface.", "lab_check": "This sort missed its lab check, of the sign of a guest's effect on adhesion. With the guest in the lowest form that counted on either face, r²SCAN (in some cases r²SCAN+rVV10) had the right sign in 12 of 13 cases where it lowers a measured adhesion, and in 6 of 11 where it raises one (3 of 11 before we found values on oxides' faces unsound, and stopped counting them). With the guest kept on the wire's face those were 9 of 13 and 9 of 11. Most of the measurements are loose, and a bare face can be far more reactive than a real one.", "with_the_guest_on_the_face_of_the_wire": {"form": "added, 1.1 Å beyond the outermost plane of the face of Ru", "r²SCAN": {"guest_to_neighbours_A": {"Ru": [1.98, 1.99, 1.99]}, "largest_move_of_the_host_A": 0.12, "guest_Bader_charge_e": -0.92, "change_in_work_function_eV": 0.06, "segregation_energy_eV": -4.34}, "change_in_work_of_separation_eV_per_guest": {"r²SCAN": -2.01, "PBEsol": -2.23, "RPBE": -2.06}, "at_this_coverage": {"r²SCAN": {"J_m2": -0.32, "percent_of_the_clean_work": -15.1}}, "agreement": "The methods agree on the sign. In r²SCAN, PBEsol and RPBE it lowers the work of separation of the interface. They span 0.22 eV, or 10% of the largest."}, "with_the_guest_on_the_face_of_the_other_material": {"form": "added, 2.1 Å beyond the outermost plane of the face of TiN", "r²SCAN": {"guest_to_neighbours_A": {"Ti": [1.63]}, "largest_move_of_the_host_A": 0.64, "guest_Bader_charge_e": -0.95, "change_in_work_function_eV": 1.02, "segregation_energy_eV": -4.33}, "change_in_work_of_separation_eV_per_guest": {"r²SCAN": -2.0, "PBEsol": -1.73, "RPBE": -2.18}, "at_this_coverage": {"r²SCAN": {"J_m2": -0.32, "percent_of_the_clean_work": -15.0}}, "agreement": "The methods agree on the sign. In r²SCAN, PBEsol and RPBE it lowers the work of this parting, which isn't the easiest. They span 0.45 eV, or 21% of the largest."}}, "structure": {"about": "The lowest form at the interface, relaxed in r²SCAN, in Å, from the guest outwards. The interface is normal to z.", "cell": [[-2.704, 9.368, 0.0], [-10.817, 0.0, 0.0], [-0.429, -0.502, 21.452]], "atoms": "O 0.00 0.00 0.00; Ti 0.53 -0.50 1.74; Ru -0.69 1.85 -0.48; Ru -2.04 -0.51 -0.15; N -1.65 -0.08 1.99; Ru 1.89 1.80 -0.24; N 0.93 1.69 1.92; Ru 0.67 0.99 -2.51; Ru -0.68 -1.32 -2.43; Ru -0.63 -2.87 -0.18; Ti -1.30 2.14 1.95; N 0.09 -2.59 1.91; Ru 3.22 -0.61 -0.18; Ru -2.08 1.02 -2.40; N 2.62 -0.86 1.92; Ru 1.97 -1.28 -2.46; Ru 1.99 -2.89 -0.53; Ti -2.00 -2.18 2.02; Ti 3.00 1.21 1.98; Ru -3.42 1.91 -0.11; N 0.50 -0.46 3.98; Ru 3.32 1.00 -2.31; Ru 0.57 4.16 -0.44; Ti -3.70 0.34 2.01; Ru -0.71 3.36 -2.52; Ti 2.29 -3.06 1.89; Ru -3.41 -1.29 -2.36; Ti -1.59 -0.04 4.07; Ru -3.36 -2.79 -0.28; Ti 1.30 3.75 1.94; Ti 0.86 1.65 4.02; Ru 0.61 -3.67 -2.46; Ru 2.00 3.36 -2.38; N -3.33 2.45 2.00; Ru -1.98 4.15 -0.34; Ru 0.64 -0.55 -4.56; N -1.22 2.09 4.04; N -0.88 4.21 1.93; Ru -4.72 -0.54 -0.31; Ti 0.14 -2.56 4.03; Ru -2.07 -3.63 -2.33; N -4.04 -1.74 2.05; Ti 2.58 -0.90 4.04; Ru -0.71 1.79 -4.57; Ru -2.07 -0.54 -4.50; Ru 4.72 1.67 -0.16; N -1.96 -2.17 4.10; Ti -0.28 -4.69 1.98; N 2.96 1.25 4.07; Ru 3.33 3.98 -0.13; N 3.34 3.45 2.00; Ru 2.00 1.80 -4.54; Ti 4.72 -1.27 1.99; N -2.32 -4.35 1.99; Ru -3.44 3.39 -2.34; Ru -0.73 -2.87 -4.50; Ru -4.77 1.03 -2.32; Ru 4.69 -1.34 -2.36; N 5.03 0.88 1.99; N 2.21 -3.01 4.02; N -3.68 0.39 4.09; Ru 4.68 -2.97 -0.12; Ru 3.38 -3.66 -2.47; Ru 3.35 -0.54 -4.52; N 1.23 3.80 4.04; Ru 2.00 -2.88 -4.56; Ti -3.32 2.49 4.09; N 4.35 -3.39 1.97; Ti -0.86 4.23 4.05; Ru -3.43 1.80 -4.49; Ti -4.05 -1.73 4.12; Ti 0.50 -0.43 6.14; Ru 0.66 4.14 -4.58; N -0.24 -4.71 4.07; Ti 3.32 3.41 4.09; N 4.68 -1.30 4.08; Ru -3.44 -2.89 -4.50; N -1.59 -0.02 6.18; Ti -2.33 -4.31 4.11; Ru -4.74 4.30 -0.15; N 0.86 1.67 6.15; Ti -5.41 2.95 2.01; Ru -2.08 4.13 -4.54; Ti 5.04 0.85 4.11; Ru -4.78 -0.54 -4.50; Ti -1.22 2.13 6.15; N 0.13 -2.57 6.16; Ru 4.69 1.80 -4.48; N 2.58 -0.88 6.16; Ru 0.65 1.01 -6.71; Ru -0.70 -1.33 -6.67; Ti 4.32 -3.43 4.06; Ti -1.96 -2.17 6.21; Ti 2.95 1.22 6.16; Ru 3.35 4.13 -4.49; Ru -2.06 1.01 -6.64; Ru 2.00 -1.33 -6.69; Ru 4.71 -2.88 -4.51; Ti 2.22 -3.01 6.13; Ti -3.68 0.38 6.20; Ti 1.23 3.77 6.15; Ru -6.12 3.34 -2.28; N -5.40 2.95 4.10; Ru 6.05 -3.70 -2.33; N -3.32 2.53 6.21; N -0.86 4.24 6.16; Ru -0.70 3.35 -6.70; Ru 3.33 1.01 -6.68; Ru -3.42 -1.32 -6.61; N -4.05 -1.73 6.24; Ru 0.64 -3.68 -6.67; Ti 6.41 -3.82 1.99; Ru 1.99 3.35 -6.70; Ru -4.79 4.14 -4.48; Ti -0.24 -4.69 6.17; N 3.32 3.38 6.19; Ru -2.06 -3.66 -6.61; Ti 4.66 -1.31 6.18; N -2.33 -4.28 6.23; Ru -3.42 3.36 -6.62; Ru -4.79 1.02 -6.61; Ru 4.67 -1.34 -6.68; N 4.30 -3.44 6.17; N 0.49 -0.38 8.26; Ru 3.35 -3.68 -6.69; Ti -1.55 -0.04 8.27; Ti 0.87 1.68 8.25; N -5.77 0.82 6.22; N 6.40 -3.86 4.10; Ti -4.42 -3.84 6.22; N -1.22 2.18 8.26; Ti 0.17 -2.53 8.25; Ti 2.58 -0.93 8.26; Ti -5.40 2.96 6.20; N -1.91 -2.12 8.31; N 2.94 1.18 8.25; Ru 0.64 -0.58 -8.85; Ru -2.04 -0.54 -8.72; N 2.21 -3.00 8.22; Ru -0.69 1.76 -8.87; N -3.65 0.41 8.33; N 1.24 3.75 8.26; Ru -0.68 -2.89 -8.75; Ti -3.25 2.47 8.32; Ru 1.99 1.81 -8.92; Ti -0.86 4.29 8.23; Ti -4.13 -1.67 8.37; Ru 3.34 -0.53 -8.86; N -0.21 -4.65 8.28; Ru -3.41 1.80 -8.68; Ru 1.98 -2.92 -8.83; Ti 3.27 3.41 8.28; N 4.64 -1.36 8.28; Ru -6.15 3.34 -6.64; Ti -2.27 -4.33 8.37; Ru 6.02 -3.69 -6.66; Ru -3.45 -2.90 -8.67; Ru 0.64 4.13 -8.88; Ru -2.03 4.12 -8.80; Ti 4.26 -3.47 8.27; Ru -4.80 -0.56 -8.72; Ru 4.68 1.79 -8.81; Ti -5.84 0.89 8.31; N -4.48 -3.89 8.31; Ru 3.35 4.12 -8.84; N -5.45 2.94 8.34; Ru 4.70 -2.89 -8.83; Ru 0.19 0.36 10.41; Ru -1.24 -1.90 10.40; Ru -4.78 4.13 -8.67; Ru 2.92 0.64 10.37; Ru -1.16 2.74 10.38; Ru 1.52 -1.91 10.55; Ru -2.58 0.46 10.57; Ru 1.53 2.98 10.41; Ru 0.17 -4.25 10.37; Ru -3.41 -1.35 -10.66; Ru 4.31 -1.76 10.38; Ru -2.08 -3.68 -10.66; Ru 2.85 -4.17 10.55; Ru -3.44 3.33 -10.72; Ru -5.14 0.50 10.70; Ru 5.74 -4.13 10.42; Ru -6.40 2.86 10.52"}, "run_times": ["relaxations with the learned potential PET-MAD, which propose the guest's sites, 3 runs (96 to 184 atoms): 58 to 837 s each on 16 vCPUs (AMD EPYC, Intel Xeon).", "r²SCAN relaxation, 4 runs (96 to 97 atoms): 108 to 380 s each on 8 vCPUs (AMD EPYC).", "r²SCAN single point, with a search for lower electronic states, in the DFT code, 2 runs (96 to 184 atoms): 428 to 2,054 s each on 16 vCPUs (AMD EPYC).", "r²SCAN single point, with a search for lower electronic states, in the DFT code (97 atoms): 39 s on one H100.", "r²SCAN single point, with a search for lower electronic states, in the DFT code, 12 runs (96 to 185 atoms): 32 to 78 s each on one H200.", "PBEsol stresses of the perfect crystal, for its lattice, in the DFT code (2 atoms): 13 s on 16 vCPUs (AMD EPYC).", "PBEsol single point, with a search for lower electronic states, in the DFT code, 2 runs (96 to 97 atoms): 361 to 550 s each on 8 vCPUs (AMD EPYC).", "RPBE stresses of the perfect crystal, for its lattice, in the DFT code (2 atoms): 13 s on 16 vCPUs (AMD EPYC).", "RPBE single point, with a search for lower electronic states, in the DFT code, 2 runs (96 to 97 atoms): 391 to 549 s each on 8 vCPUs (AMD EPYC).", "r²SCAN relaxation, 8 runs (184 to 185 atoms): 258 to 616 s each on 16 vCPUs (AMD EPYC, Intel Xeon).", "r²SCAN relaxation, 13 runs (184 to 185 atoms): 14 to 32 s each on one H200.", "PBEsol single point, with a search for lower electronic states, in the DFT code, 6 runs (184 to 185 atoms): 29 to 43 s each on one H200.", "RPBE single point, with a search for lower electronic states, in the DFT code, 6 runs (184 to 185 atoms): 31 to 50 s each on one H200."]}